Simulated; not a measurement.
{"property": "core-level binding energies and their shifts (XPS)", "surface": "bare W(110)", "species": "H2O2 (hydrogen peroxide), after a reaction on the surface. It is split into 2 × OH (bonded to the surface's W). Within the adsorbate 1 O–O bond opened.", "structure_from": "r²SCAN+rVV10 in our DFT code relaxed it, after a search with a learned potential. That search was for the whole adsorbate and met this product on the way, so other products may lie lower, and the barrier to it wasn't calculated. In that functional it lies at -6.57 eV from the clean slab and the free adsorbate.", "series": ["Core levels of the products of the adsorption of oxidants on bare W(110), changing the oxidant", "Core levels of the products of the adsorption of H2O2 on the close-packed faces of bare metals, changing the metal", "Core levels of the products of the adsorption of H2O2 on the metals, nitrides and oxides that meet in selective deposition, changing the surface"], "slab": "The slab was cut from the bulk crystal, with 4 atomic layers. The lowest 2 are held at the bulk's places. Here its cell has 64 W, 2 O and 2 H in all, on 1.13 nm², which makes 0.88 of the added species per nm².", "definition": "A binding energy is the energy that takes one electron out of that atom's core shell, with the other electrons relaxed and the nuclei held, as in the main line of an X-ray photoelectron spectrum (XPS). It counts from the Fermi level. For a shift from a gas, the clean face's work function is added. A shift is this line less the other, so that a positive one is a higher binding energy. Its initial-state part is the change in the depth of the shell's Kohn–Sham level without a hole, and its final-state part is the rest, which is negative where the hole is better screened. Satellites, multiplets and vibrations are left out.", "method": "Plane-wave PAW DFT in VASP 6.6.1, in r²SCAN, RPBE and PBEsol, all on that one structure, with a cutoff of 450 eV, real-space projectors, Gaussian smearing of 0.15 eV, a Γ-centred 3×3 mesh, and the Coulomb kernel cut off across the vacuum. The PAW files are W_sv_GW, O and H. Each energy is the difference of two self-consistent total energies, with and without the hole (ΔSCF). The hole is spherical and has no spin, and the rest of the core is frozen. The runs have no spin. The electron goes to the Fermi level. Our own classical correction, for a charge and its mirror image with the calculated dipole, takes out the repulsion of the hole's periodic images. Charges are Bader's, from critic2, and count the hole's own. They're only a rough guide to a shift, since a hole makes its atom's basin swell, and the border between two atoms of one element moves easily. So a species' gain of Bader electrons overstates what the hole draws from the slab, most of all where its atom is bonded to the surface. A bond here is a distance within about 0.4 Å of the sum of two covalent radii.", "scale": "The calculation gives only differences, so each functional is made to match one measured line of each element, which no shift depends on: O 1s at 539.9 eV in H2O gas (as given by Ozaki et al., 2016); W 4f7/2 at 31.4 eV from the Fermi level in tungsten (as given by the X-Ray Data Booklet).", "known_errors": "Our lab check was on faces of metals, clean and with atoms or small molecules. r²SCAN missed 19 measured shifts of the substrate's own top atoms by 0.07 eV on average, or 20% of their mean size (RPBE by 0.06 eV and PBEsol by 0.06 eV), and by 0.1 at most, and had the right sign in 15 of the 15 of 0.2 eV or more. It missed 34 binding energies by 0.20 eV on average, or 0.05% (RPBE by 0.26 eV and PBEsol by 0.27 eV), and by 0.7 at most. In a change of those from one species or surface to another it missed by 0.29 eV, or 23% of the changes' mean size. That met our own marks. It had no case like this one, with such a species on this sort of substrate, so these values' errors may be larger. On the molecules by which we chose the PAW files, r²SCAN's shifts differed on average from those of all-electron PySCF, whose whole core relaxes, by 0.03 eV for O (2%; 8 molecules; 0.05 eV in the final-state part alone) and 0.07 eV for W (1%; 4 molecules; 0.03 eV in the final-state part alone). In tests on Al, Cu or Ru, a line moved by 0.02 eV on average and 0.07 at most with the holes twice as far apart, at the same coverage (6 holes, in PBEsol); by 0.01 eV on average and 0.02 at most with a finer k-mesh (6 holes, in PBEsol); by 0.04 eV on average and 0.14 at most with a cutoff of 600 eV and exact projectors (6 holes, in r²SCAN). At the top of a tall species the holes' distance moved one by 0.11 eV. No thicker slab of a metal was tested. No shift of a surface species from a free molecule was checked against measurements, and such a one also has the error of the face's vacuum level. The lines are for this coverage, and include the field of the species in the other cells. In three PBEsol tests outside metals, a quarter of the coverage moved a line by 0.14 to 0.37 eV, or 14 to 27% of the species' change to the vacuum level. A line also depends on its structure: bonds 0.02 Å shorter moved one molecule's Hf 4f by 0.22 eV.", "substrate": {"about": "Its own lines are of a hole in a supercell of 64 atoms of the bulk crystal, at the slab's calculated lattice. The scales' crystals have lattices of their own, so even a pure metal's line can differ a little from the one that sets its scale.", "binding_energy_eV": {"W 4f7/2": {"r²SCAN": 31.39, "RPBE": 31.39, "PBEsol": 31.39}}, "clean_face's_work_function_eV": {"r²SCAN": 4.92, "RPBE": 4.68, "PBEsol": 4.92}, "work_function_with_the_species_in_r²SCAN_eV": 4.01}, "lines": [{"line": "O 1s", "atom": "O1", "which_is": "O in OH, bonded to H, and to 3 W of the surface", "atoms_like_it_with_itself": 2, "bond_lengths_ang": {"H": [0.96], "surface W": [2.12, 2.25, 2.25]}, "height_over_the_clean_face's_outermost_heavy_atom_ang": 1.4, "binding_energy_eV": {"r²SCAN": 532.74, "RPBE": 532.7, "PBEsol": 532.84}, "shifts": [{"from": "free H2O2's O bonded to H and O", "eV": {"r²SCAN": -3.22, "RPBE": -3.46, "PBEsol": -3.21}, "initial-state_part_in_r²SCAN_eV": 1.11, "final-state_part_in_r²SCAN_eV": -4.33}], "in_r²SCAN": {"bader_charge_without_and_with_the_hole_e": [-1.34, -0.93], "species'_gain_of_bader_electrons_with_the_hole": 0.48, "correction_for_the_hole's_images_already_included_eV": 0.0}}, {"line": "W 4f7/2", "atom": "W2", "which_is": "surface W bonded to 10 W, and to 2 O of the species", "atoms_like_it_with_itself": 1, "bond_lengths_ang": {"W": "2.70 to 3.22", "species O": [2.25, 2.25]}, "height_over_the_clean_face's_outermost_heavy_atom_ang": 0.1, "binding_energy_eV": {"r²SCAN": 31.55, "RPBE": 31.54, "PBEsol": 31.55}, "shifts": [{"from": "the substrate's own line", "eV": {"r²SCAN": 0.16, "RPBE": 0.15, "PBEsol": 0.16}, "initial-state_part_in_r²SCAN_eV": 0.4, "final-state_part_in_r²SCAN_eV": -0.24}], "in_r²SCAN": {"bader_charge_without_and_with_the_hole_e": [0.34, -0.18], "correction_for_the_hole's_images_already_included_eV": 0.0}}, {"line": "W 4f7/2", "atom": "W3", "which_is": "surface W bonded to 10 W, and to O of the species", "atoms_like_it_with_itself": 4, "bond_lengths_ang": {"W": "2.64 to 3.17", "species O": [2.12]}, "height_over_the_clean_face's_outermost_heavy_atom_ang": 0.0, "binding_energy_eV": {"r²SCAN": 31.27, "RPBE": 31.28, "PBEsol": 31.29}, "shifts": [{"from": "the substrate's own line", "eV": {"r²SCAN": -0.12, "RPBE": -0.11, "PBEsol": -0.1}, "initial-state_part_in_r²SCAN_eV": 0.05, "final-state_part_in_r²SCAN_eV": -0.17}], "in_r²SCAN": {"bader_charge_without_and_with_the_hole_e": [0.2, -0.36], "range_of_the_like_atoms'_initial-state_shifts_from_this_one_eV": [0.0, 0.17], "correction_for_the_hole's_images_already_included_eV": 0.0}}], "agreement_of_the_functionals": {"shifts_whose_sign_they_agree_on": 2, "shifts_whose_sign_they_disagree_on": 0, "other_shifts_within_0.1_eV_of_zero_in_one_or_more": 1, "their_mean_span": "0.09 eV, or 8% of the shifts' mean size"}, "clean_face's_top_atoms'_binding_energies_in_r²SCAN_eV": ["W bonded to 10 W, 0.0 Å deep: 31.16", "W bonded to 14 W, 2.2 Å deep: 31.40"], "structure": {"about": "In Å, with z along the outward normal. The atoms with lines are numbered, and the rest of the species and the slab's nearest atoms follow.", "cell_ang": [[10.951, 0.0, 0.0], [-3.65, 10.325, 0.0], [0.0, 0.0, 20.0]], "atoms": ["O1 0.00 0.00 0.00", "W2 -0.21 -1.78 -1.35", "W3 -3.10 -1.68 -1.43", "O -1.82 -2.57 0.00", "H -1.92 -2.58 0.96", "H -0.03 0.10 0.96", "W -1.27 0.91 -1.43", "W -2.09 -4.31 -1.40", "W 1.55 0.84 -1.40", "W -5.75 -1.73 -1.44", "W -3.93 0.85 -1.44", "W -3.94 -3.01 -3.59", "W -2.11 -0.43 -3.58", "W 0.68 -4.33 -1.44", "W 2.49 -1.77 -1.44", "W -1.20 -3.02 -3.58", "W 0.62 -0.43 -3.58", "W -4.86 -0.42 -3.61", "W 1.53 -3.01 -3.60", "W -4.86 -4.32 -1.45"]}, "run_times": ["the ground state of a slab in VASP, in PBEsol and then RPBE and then r²SCAN (68 atoms): 4,311 s on 16 vCPUs (AMD EPYC).", "a core hole of a slab in VASP, in PBEsol and then RPBE and then r²SCAN, 3 runs (68 atoms): 5,995 to 9,325 s each on 16 vCPUs (AMD EPYC)."]}